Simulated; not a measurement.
{"formula": "Mg2TeS", "space_group": "P3m1", "property": "point defect", "of": {"defect": "interstitial Te"}, "method": {"name": "DD-RSH-CAM supercell at one k-point, with the atoms held where r²SCAN+rVV10 left them after a search in PBEsol, and corrected for its size", "program": "VASP 6.6.1, with our DFT code for the band gap and the permittivities, and pydefect 0.10.1 for the correction"}, "notes": ["Charges from +2 to −2 were calculated, in a supercell of 48 atoms whose images lie 11.0 Å apart. There, at one mean-value k-point, away from Γ, VASP relaxed 22 defect structures with PBEsol, and then, with r²SCAN+rVV10, the best at each charge that the defect held. A relaxation stops, often at its first step in the second functional, once it is predicted to gain under 4 meV more in the first or 8 meV in the second, and that gain is counted. One that runs out of steps may have up to 50 meV left. The size correction (after Kumagai and Oba) uses a static permittivity of 7.0 to 7.7 by axis.", "The remaining notes are on the crystal's structure and ground state.", "The gap in r²SCAN+rVV10 is typically 20 to 30% too narrow, by our tests.", "With spin–orbit coupling a gap in r²SCAN+rVV10 is usually too narrow, so it needn't be nearer the real one than the gap without."], "caution": "Some of these results are doubtful; see the notes after them.", "values": {"host_band_gap_eV": 3.09, "stable_charges": [2, 0, -1, -2], "further_charges_may_be_stable": true, "transition_levels": [{"charges": "+2/0", "above_valence_band_eV": 0.34, "below_conduction_band_eV": 2.75}, {"charges": "0/-1", "above_valence_band_eV": 2.1, "below_conduction_band_eV": 0.99}, {"charges": "-1/-2", "above_valence_band_eV": 2.49, "below_conduction_band_eV": 0.6}]}, "structure": {"cell": {"a": 4.275, "c": 6.96}, "sites": [["Mg", "1a", 0, 0, 0], ["Mg", "1b", "1/3", "2/3", 0.4371], ["Te", "1a", 0, 0, 0.5984], ["S", "1b", "1/3", "2/3", 0.0867]], "relaxed_in": "r²SCAN+rVV10", "starting_structure": "a calculated one from the Open Quantum Materials Database"}, "ground_state": {"method": "r²SCAN+rVV10", "program": "our DFT code", "energy_above_hull_meV_per_atom": 91, "magnetic_order": "none"}, "notes_on_the_results": {"notes": ["VASP then ran DD-RSH-CAM on five of the defect's structures and on the perfect cell, with the atoms held. Those are the states that were stable in r²SCAN or might become so, and the hybrid hasn't tested any other charge. The valence-band top is the perfect cell's highest level, moved by r²SCAN's step from its k-point to the true top, and the gap of 3.1 eV is DD-RSH-CAM's by our DFT code. These values leave out spin–orbit coupling, which narrows the ground state's gap by 0.27 eV. DD-RSH-CAM's share of exact exchange falls from 100% at short range to 22% at long range, which is the inverse of the crystal's electronic permittivity, and is half way between at 0.4 Å.", "As the Fermi level rises through the gap, the defect's charge goes from +2 to 0, then −1, then −2. (+2/0) lies 0.34 eV above the valence-band top and 2.75 eV below the conduction-band bottom. It takes more than one electron at once, but there the charge +1 lies 0.02 eV higher, so near that a negative U isn't shown. (0/−1) lies 2.10 eV above the valence-band top and 0.99 eV below the conduction-band bottom. (−1/−2) lies 2.49 eV above the valence-band top and 0.60 eV below the conduction-band bottom.", "Counting from the valence-band top, the study from r²SCAN+rVV10's energies, in HSE06's gap of 2.4 eV, has (+2/+1) at 0.00 eV; (+1/0) at 0.05 eV; (0/−1) at 1.52 eV; (−1/−2) at 2.24 eV. That puts (+2/+1) 2.40 eV, (+1/0) 2.35 eV, (0/−1) 0.88 eV and (−1/−2) 0.16 eV below HSE06's conduction-band bottom.", "At a charge of −2, it has 6 Mg at 2.68 to 2.95 Å and 3 S at 3.20 Å, and 3 S atoms have moved 0.6 to 0.7 Å away from it. At a charge of −1, with one unpaired electron and 50% of the atoms' spin on one Te, it has 4 Mg at 2.72 to 2.99 Å and 1 S at 3.05 Å, and one S atom has moved 2.3 Å away from it. At a charge of 0, it has 3 Mg at 2.67 to 3.16 Å, 1 S at 2.69 Å and 1 Te at 2.95 Å, and one S atom has moved 1.5 Å away from it. At a charge of +2, it has 1 S at 2.60 Å, 1 Mg at 2.83 Å and 2 Te at 3.00 Å, and one Mg atom has moved 2.2 Å away from it.", "At a charge of +2, 0 and −2 at least one starting structure didn't settle, or rearranged the whole cell, and is left out.", "Each charge's spin was chosen at a k-point that splits degenerate levels, and in PBEsol unless another came close there, so a higher one may be the true one. Only its likeliest places were calculated, so a lower one may have been missed. At a charge of −1 and +2 it has pushed one S so far that it may have taken that atom's site, and left that atom as the interstitial. The two may then cost less apart. Only the nearest neighbours are listed, so longer bonds may be left out.", "The remaining notes are on the crystal's structure and ground state.", "Another structure of this formula, one from Alexandria in space group I-42d, lies 35 meV per atom below the crystal."], "on_the_method": {"known_error": "This sort of defect wasn't checked systematically, but donors' levels deeper than 0.1 eV were 0.4 eV from measured ones on average, and anion vacancies' 0.2 eV."}}, "run_times": {"this_property": ["Our DFT code, r²SCAN DFPT permittivity and Born charges with their ground state (4 atoms, 196 k-points, further k-points of its own for the field's response): 29 s on 4 vCPUs (Intel Xeon).", "Our DFT code, RPA@r²SCAN dielectric matrix at one q-point with its ground state (4 atoms, 9 k-points, 989 empty bands, 150 eV screening cutoff): 12 s on 16 vCPUs (Intel Xeon).", "Our DFT code, DD-RSH-CAM single point (4 atoms, 108 k-points): 17 s on 16 vCPUs (Intel Xeon).", "Our DFT code, r²SCAN single point, 2 runs (4 atoms): 9 s (108 k-points) and 10 s (450 k-points) on 4 vCPUs (AMD EPYC).", "Our DFT code, r²SCAN single point with band energies, 2 runs (4 atoms, 108 k-points): 6 s (bands at 3 k-points) and 11 s (bands at 69 k-points) on 4 vCPUs (AMD EPYC).", "Our DFT code, HSE06 single point (4 atoms, 108 k-points): 23 s on 16 vCPUs (Intel Xeon).", "Our DFT code, r²SCAN single point with band energies (4 atoms, 240 k-points, bands at 4 k-points): 4 s on 4 vCPUs (Intel Xeon).", "Our DFT code, r²SCAN DFPT Γ-point phonons, permittivity and Born charges with their ground state (4 atoms, 196 k-points, further k-points of its own for the field's response): 49 s on 4 vCPUs (Intel Xeon).", "pydefect, finite-size charge corrections, 22 runs: 1 to 3 s each on 4 vCPUs (AMD EPYC), summing to 52 s.", "Its runs, timed or not, include those on the perfect crystal, and the semilocal search for the defect's structures."]}}